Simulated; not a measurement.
{"formula": "Zr3Pt12Ga", "space_group": "P4/mmm", "property": "relaxed structure and formation energy", "method": {"name": "r²SCAN", "program": "our DFT code", "known_error": "On alloys and other crystals with few anions or none in our tests, it missed measured formation enthalpies by 0.05 eV per atom and volumes by 1.5% on average. Its competing phases and elements may have used any of our builds. Put on one zero, their energies agreed within 0.13 meV per atom in nine of ten, but about one magnetic run in fifty ended in another state."}, "notes": ["A learned potential took the relaxation's first steps, and DFT finished it. No distortion of lower symmetry was looked for, except any that an order of spins or orbitals brings, so the crystal may be unstable against one.", "The values with spin–orbit coupling rest on a further run, with no atom moved. All the others leave it out. In our tests on six compounds, our DFT code and VASP differed by 0.01 eV per atom on average in the coupling's effect on the formation energy.", "The hull is built from a list of measured and predicted phases of these elements, in the same method. Most of those were relaxed by a learned potential and then loosely by DFT, which in a few left the potential's cell as it was.", "In our tests the cohesive energies of 22 transition metals missed by 0.4 eV per atom on average, and a compound carries its elements' errors in proportion.", "The states at the Fermi level are averaged over about 0.1 eV.", "A label such as Zr1 counts that element's sites, in the structure's order.", "The formation energy is relative to ω-Zr (lower in r²SCAN than its usual form), fcc Pt and α-Ga.", "Our list of phases has no other structure of this formula, so none was compared."], "values": {"formation_energy_eV_per_atom": -0.963, "energy_above_hull_meV_per_atom": 1, "cohesive_energy_eV_per_atom": 6.47, "band_gap_eV": 0.0, "states_at_fermi_level_per_eV_per_atom": 0.29, "unenhanced_sommerfeld_coefficient_mJ_per_K2_per_mol_of_atoms": 0.68, "density_g_per_cm3": 17.48, "volume_Å3_per_atom": 15.94, "magnetic_order": "none", "formation_energy_with_spin_orbit_eV_per_atom": -0.931, "band_gap_with_spin_orbit_eV": 0.0, "states_at_fermi_level_with_spin_orbit_per_eV_per_atom": 0.29, "dimensions_of_bonding": 3, "is_polar": false, "nearest_neighbours_Å": {"Pt–Ga": 2.78, "Pt–Pt": 2.78, "Zr–Pt": 2.8}, "neighbours": {"Zr1 and Zr2": "12 Pt at 2.80 to 2.87 Å [cuboctahedron]", "Pt1, Pt3 and Pt4": "4 Zr at 2.83 to 2.87 Å and 8 Pt at 2.83 to 2.84 Å [cuboctahedron]", "Pt2": "8 Pt at 2.78 Å and 4 Ga at 2.83 Å [cuboctahedron]", "Pt5": "8 Pt (2 at 2.78 and 6 at 2.83 Å), 2 Ga at 2.78 Å and 2 Zr at 2.80 Å [cuboctahedron]", "Ga": "12 Pt (8 at 2.78 and 4 at 2.83 Å) [cuboctahedron]"}, "shortest_distances_of_other_pairs_Å": {"Zr–Ga": 3.89}, "lowest_mixture_of_other_formulas": [{"formula": "Zr2Pt9Ga", "space_group": "P4/mmm", "share_of_atoms": 0.75, "formation_energy_eV_per_atom": -0.913, "structure_is_from": "Alexandria"}, {"formula": "ZrPt3", "space_group": "P6_3/mmc", "share_of_atoms": 0.25, "formation_energy_eV_per_atom": -1.119, "structure_is_from": "the Materials Project"}], "energy_above_that_mixture_meV_per_atom": 1}, "structure": {"cell": {"a": 4.003, "c": 15.914}, "sites": [["Zr", "1a", 0, 0, 0], ["Zr", "2g", 0, 0, 0.2555], ["Pt", "1c", 0.5, 0.5, 0], ["Pt", "1d", 0.5, 0.5, 0.5], ["Pt", "2h", 0.5, 0.5, 0.2528], ["Pt", "4i", 0, 0.5, 0.1265], ["Pt", "4i", 0, 0.5, 0.3785], ["Ga", "1b", 0, 0, 0.5]], "relaxed_in": "r²SCAN", "before_relaxation": {"source": "a guess, made by putting other elements into a known structure and scaling its cell", "space_group": "P4/mmm", "cell": {"a": 4.036, "c": 16.099}, "sites": [["Zr", "1a", 0, 0, 0], ["Zr", "2g", 0, 0, 0.2551], ["Pt", "1c", 0.5, 0.5, 0], ["Pt", "1d", 0.5, 0.5, 0.5], ["Pt", "2h", 0.5, 0.5, 0.2519], ["Pt", "4i", 0, 0.5, 0.1261], ["Pt", "4i", 0, 0.5, 0.3769], ["Ga", "1b", 0, 0, 0.5]]}}, "notes_on_the_results": {"notes": ["No lower state came from starting with parallel spins."]}, "run_times": {"relaxation_and_ground_state": ["The learned potential PET-MAD, first guess at the structure, which DFT may not use (16 atoms): 14 s on 4 vCPUs (Intel Xeon).", "Our DFT code, r²SCAN single point, 2 runs (16 atoms): 22 s (32 k-points, spin-polarised) and 22 s (243 k-points, light settings) on 4 vCPUs (Intel Xeon).", "Our DFT code, r²SCAN single point, 3 runs (16 atoms): from 7 s to 15 s (both of those: 243 k-points, spin-polarised, light settings) on 16 vCPUs, summing to 34 s.", "Our DFT code, r²SCAN relaxation (16 atoms, 243 k-points, 5 steps): 17 s on 16 vCPUs (Intel Xeon).", "Our DFT code, r²SCAN single point with band energies (16 atoms, 196 k-points, bands at 103 k-points): 22 s on 16 vCPUs (Intel Xeon).", "Our DFT code, r²SCAN single point with density of states (16 atoms, 98 k-points, 784-point k-mesh for the density of states): 13 s on 16 vCPUs (Intel Xeon).", "Our DFT code, r²SCAN+SOC single point with density of states (16 atoms, 98 k-points, 784-point k-mesh for the density of states): 32 s on 16 vCPUs (AMD EPYC).", "Together these used 35 vCPU-minutes."]}}